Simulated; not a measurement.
{"formula": "Li3Mn2ZrSe6", "space_group": "C2/m", "property": "magnetic ground state among collinear orders", "method": {"name": "r²SCAN", "program": "dft", "known_error": "On metals of V to Ni other than oxides and halides in our tests, it told rightly whether a magnet has a net moment or is an antiferromagnet in 82 of 96, made strong magnets' net moments 14% too large on average, and gave moments to 13 of 22 that have no magnetic order. Its competing phases and elements may have used any of our builds. Put on one zero, their energies agreed within 0.13 meV per atom in nine of ten, but about one magnetic run in fifty ended in another state."}, "notes": ["The moments are spins alone, and a site's is that within a sphere whose radius is about 0.4 of its atom's shortest bond.", "The polarisation is averaged over about 0.1 eV.", "Without a U, r²SCAN can turn an insulating sulfide or selenide with moments into a metal, as r²SCAN did GaV₄S₈ in our tests, though most such metals had no gap in HSE06 either.", "r²SCAN can give a metal moments that are too large, or that the real one lacks, and can choose the wrong order."], "caution": "Some of these results are doubtful; see the notes after them.", "structure": {"cell": {"a": 6.57, "b": 11.446, "c": 6.744, "beta": 108.73}, "sites": [["Li", "2a", 0, 0, 0], ["Li", "4g", 0, 0.3328, 0], ["Mn", "4h", 0, 0.1663, 0.5], ["Zr", "2d", 0, 0.5, 0.5], ["Se", "4i", 0.2448, 0, 0.7406], ["Se", "8j", 0.2492, 0.3321, 0.7385]], "relaxed_in": "r²SCAN", "starting_structure": "a calculated one from the Alexandria database"}, "values": {"magnetic_order": "ferromagnetic", "kind_of_order_is_decided_in_this_method": true, "net_moment_μB_per_formula_unit": 9.0, "magnetisation_T": 0.44, "site_moments_μB": {"Mn": 4.22, "Zr": 0.06}, "spin_polarisation_at_fermi_level_percent": 100, "whole_band_gap_of_the_insulating_spin_eV": 1.36, "list_of_orders": [{"order": "parallel spins", "energy_meV_per_magnetic_atom": 0}, {"order": "spins opposed in none of the Mn–Mn pairs at 3.80 Å, none at 6.57 Å and half at 6.74 Å", "energy_meV_per_magnetic_atom": 15.4}, {"order": "spins opposed in 2/3 of the Mn–Mn pairs at 3.80 Å, all at 6.57 Å and all at 6.74 Å", "energy_meV_per_magnetic_atom": 21}, {"order": "spins opposed in 2/3 of the Mn–Mn pairs at 3.80 Å, none at 6.57 Å and all at 6.74 Å", "energy_meV_per_magnetic_atom": 23}, {"order": "spins opposed in all of the Mn–Mn pairs at 3.80 Å, none at 6.57 Å and all at 6.74 Å", "energy_meV_per_magnetic_atom": 66}]}, "ground_state": {"method": "r²SCAN", "program": "dft", "energy_above_hull_meV_per_atom": 21}, "notes_on_the_results": {"notes": ["By their coarse meshes of k-points, the list's energies can be several meV off.", "This is the lowest state found from 13 collinear starts. The list's distances and energies, per Mn, are from rougher runs with fewer k-points, on the structure relaxed from parallel spins. With the two compared states relaxed and with the full k-points, the best other state (spins opposed in 2/3 of the pairs at 3.80 Å, all at 6.57 Å and all at 6.74 Å) lies 10.6 meV per Mn higher. The list leaves out further states, from +24 up.", "The ground state's Fermi level lies about 0.4 eV below a gap of about 0.5 eV, with 1 hole between them for every 12 atoms. It is a half-metal, with its gap in the minority spin."]}}